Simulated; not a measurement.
{"step": "CCCCC* → CCC* + C2*", "face": "Al₃Ta(110)", "about": "Part of a survey of atoms and small clusters of C, B, Si and P, some with N or O, which a precursor or co-reactant might leave in the thermal atomic layer deposition of Al3Ta on itself. The slab was cut from the crystal at rev-vdW-DF2's lattice (a = 3.846, c = 8.550 Å), and is 8.1 Å thick, with its lowest 57% of atoms held and Al outermost. In rev-vdW-DF2 it had the lowest surface energy of 23 endings of 9 low-index faces that aren't polar, each in its smallest cell, at chemical potentials midway between those of the film's equilibria with its two neighbouring solids. In rev-vdW-DF2's tests of this slab with Cl, CO and an adatom, a finer k-mesh than the energies' moved an energy of adsorption by up to 0.01 eV (0.7%), a wider cell (where the site was the same) by 0.01 eV (0.6%), and more held layers by 0.04 eV (2.3%), where the percentages are of those energies' mean size.", "method": "Plane-wave PAW DFT in our DFT code. rev-vdW-DF2 made the structures and vibrations, from starts that learned potentials proposed, and r²SCAN+rVV10, optB88-vdW and RPBE are single points on those structures. optB88-vdW is close kin to rev-vdW-DF2, so their agreement shows little, and RPBE has no dispersion, so it binds large fragments too weakly. A star marks what is adsorbed. Each fragment is alone in its cell on a clean face, where a film that grows is crowded and rough. Energies are electronic, with no zero-point energy unless they say so. The slab is Al66Ta18, with its lowest 48 atoms held, in a cell of 1.40 nm² by 22.5 Å, with a dipole correction. Its k-mesh is 2×2 shifted for structures and 3×3 for energies, which are extrapolated from a Gaussian smearing of 0.2 eV. Each energy had a search for lower electronic states. rev-vdW-DF2's also tested for a magnet, and the other methods have spin only where it found one. Wavenumbers are with the slab held still, so by the reduced mass the stretch of a bond to one of its atoms is too low, by up to about half where that atom is much the lighter. Reactants and products are each at their lowest found, and apart, from runs that aren't among those timed here. Atoms count as bonded within 1.22 times the sum of their covalent radii plus 0.1 Å, and hollows of different stacking aren't told apart.", "search": "The learned potential PET-MAD began 18 scans and 40 guesses with the bonds half made, and refined the lowest, which it also tried at 24 other places. Another learned potential climbed from 32 copies of the lowest tops. DFT tried 3 of the lowest paths, and a lower one may exist. Moves between sites and conformers are taken to be faster than the step. One calculator jumped between all these structures, which is the likely cause of any warning on its trajectory's energy.", "known_errors": ["Against 15 barriers of small molecules on Ru, Rh, Ir and NiAl, derived from measurements (three are those of functionals that match molecular beams, one of them RPBE), the mean absolute error was 0.41 eV (46% of the mean size) in rev-vdW-DF2, 0.50 (55%) in r²SCAN+rVV10, 0.35 (39%) in optB88-vdW and 0.16 (18%) in RPBE. On average rev-vdW-DF2 put the 7 from the gas 0.56 eV (77%) too low, the 5 splittings on the surface 0.29 eV (31%) too low and the 3 recombinations 0.28 eV (22%) too high. In rev-vdW-DF2, 29 differences between them of over 0.2 eV (0.87 on average) were 58% off, and 86% had the right sign. So rev-vdW-DF2 missed our pass mark (0.2 eV and 25%, with differences under 50% off and 85% right in sign). RPBE met it. Trends between faces are barely tested. No measured case had a halogen, a precursor or a large ligand, or was on Mo or a silicide.", "No measured case had B, Si, P, a bare cluster or a C–C scission, and the error in an energy of formation grows with each atom.", "A random 162 steps were searched again on PET-MAD alone, about three times as hard and from another seed. In rev-vdW-DF2 its top was over 0.1 eV lower (about 14% of a typical barrier) in 24, and that much higher in 11. Only 10 of the lower ones were converged saddles that lead to the products, and those were at most 0.5 eV lower.", "As a test of the program alone, VASP made r²SCAN+rVV10 single points on the same structures for 1099 steps of smaller fragments without spin. Its barriers differed from our DFT code's by a mean 0.004 eV (0.6% of their mean size), and by at most 0.03."], "outcome": "The top is a saddle that was converged on DFT's forces, with a negative curvature along its mode. DFT relaxations from its two sides gave the structures before and after it. Those could stop at 0.05 eV/Å, so either may be a shelf and no true minimum.", "top_above_the_reactants_eV": {"rev-vdW-DF2": 0.94, "r²SCAN+rVV10": 0.94, "optB88-vdW": 0.89, "RPBE": 1.1, "range": "0.21 eV, 22% of their mean size (0.05 eV without RPBE)"}, "reaction_energy_eV": {"rev-vdW-DF2": -0.95, "r²SCAN+rVV10": -1.08, "optB88-vdW": -1.03, "RPBE": -1.02, "range": "0.13 eV, 13% of their mean size (0.13 eV without RPBE)", "signs": "agree"}, "rates": {"about": "By transition-state theory, at kT/h over the highest in free energy of the top and the two sides, with no tunnelling, diffusion or count of equivalent paths. Where two fragments meet, a constant is per site, and is to be multiplied by both coverages. The adsorbate's atoms vibrate harmonically on a rigid slab, with imaginary modes and those under 50 cm⁻¹ raised to that, which understates the entropy of what is loosely bound.", "°C": [200, 300, 400], "forward": {"rev-vdW-DF2_zero_point_change_to_the_top_eV": -0.02, "rev-vdW-DF2_prefactor_over_the_top_at_300_°C_per_s": "6.5e+12", "log10_rate_constant_per_s": {"rev-vdW-DF2": [3.0, 4.7, 6.0], "r²SCAN+rVV10": [3.0, 4.7, 6.0], "optB88-vdW": [3.5, 5.2, 6.3], "RPBE": [1.3, 3.4, 4.8], "range": [2.2, 1.8, 1.5], "range_without_RPBE": [0.5, 0.5, 0.3]}}, "backward": {"rev-vdW-DF2_zero_point_change_to_the_top_eV": -0.01, "rev-vdW-DF2_prefactor_over_the_top_at_300_°C_per_s": "8.2e+12", "log10_rate_constant_per_s": {"rev-vdW-DF2": [-7.2, -3.7, -1.2], "r²SCAN+rVV10": [-8.5, -4.8, -2.1], "optB88-vdW": [-7.5, -3.9, -1.4], "RPBE": [-9.5, -5.6, -2.8], "range": [2.3, 1.9, 1.6], "range_without_RPBE": [1.3, 1.1, 0.9]}}}, "in_rev-vdW-DF2": {"apart": {"CCCCC*": "C to 2 Al and 1 Ta; C to 1 Al and 1 Ta; C to 1 Al; C to 2 Al; C to 3 Al and 1 Ta", "C2*": "C to 2 Al and 1 Ta (×2)", "CCC*": "C to 2 Al and 1 Ta (×2); C to 1 Ta"}, "along_the_path": {"before": {"eV_against_the_top_on_the_structures_mesh": -0.77, "parting_C3–C4_Å": 1.49, "bonded": "C to 2 Al and 1 Ta; C to 1 Al and 1 Ta (×2); C to 2 Al; C to 3 Al and 1 Ta"}, "top": {"eV_against_the_top_on_the_structures_mesh": 0.0, "parting_C3–C4_Å": 2.12, "bonded": "C to 2 Al and 1 Ta; C to 1 Ta; C to 1 Al and 1 Ta; C to 3 Al; C to 3 Al and 1 Ta"}, "after": {"eV_against_the_top_on_the_structures_mesh": -1.58, "parting_C3–C4_Å": 3.86, "bonded": "C to 2 Al and 1 Ta (×3); C to 1 Ta; C to 3 Al"}}, "at_the_top": {"bonds_to_the_slab_Å": {"C1–Al(s)": [1.89, 2.01], "C1–Ta(s)": [2.54], "C2–Ta(s)": [2.34], "C3–Al(s)": [1.91], "C3–Ta(s)": [2.59], "C4–Al(s)": [2.07, 2.16, 2.27], "C5–Al(s)": [2.05, 2.17, 2.38], "C5–Ta(s)": [2.13]}, "own_bonds_Å": {"C1–C2": 1.34, "C2–C3": 1.32, "C4–C5": 1.34}, "bader_charge_e": "not given, as its basins were doubtful", "work_function_eV": {"clean": 4.01, "with_it": 4.2}, "d_band_centre_of_the_bonded_atoms_when_clean_eV": 0.47, "largest_move_of_a_slab_atom_Å": 0.4, "wavenumbers_cm-1": "394i 228 242 312 354 378 413 451 506 507 523 601 1261 1361 1671", "structure_Å": "C1 0.00 0.00 0.94; C2 -0.35 1.27 1.15; C3 -1.31 2.16 0.98; C4 -2.91 0.80 0.72; C5 -4.06 1.29 0.23; Ta(s) -0.08 1.41 -1.18; Al(s) 1.44 -0.89 0.10; Al(s) -1.70 -0.82 0.25; Al(s) -1.55 3.90 0.22; Al(s) -2.75 1.44 -1.33; Al(s) -4.36 -0.85 0.12; Ta(s) -5.58 1.46 -1.25; Al(s) -4.34 3.65 0.02"}}, "run_times": ["a search for a fragment's poses with the learned potential PET-MAD (89 atoms): 985 s on 16 vCPUs (Intel Xeon).", "a search for a step's saddles with the learned potential PET-MAD (89 atoms): 551 s on 16 vCPUs (AMD EPYC).", "rev-vdW-DF2 search for a saddle and its ends in our DFT code, with the learned potential PET-MAD choosing the steps, 2 runs (89 atoms): 447 to 612 s each on 16 vCPUs (AMD EPYC).", "rev-vdW-DF2 relaxation of a slab in our DFT code (84 atoms): 35 s on 16 vCPUs (AMD EPYC).", "rev-vdW-DF2 single point on a slab in our DFT code, with a search for lower electronic states, 3 runs (84 to 89 atoms): 15 to 204 s each on 16 vCPUs (AMD EPYC).", "r²SCAN+rVV10 single point on a slab in our DFT code, with a search for lower electronic states, 2 runs (84 to 89 atoms): 89 to 142 s each on 16 vCPUs (AMD EPYC).", "optB88-vdW single point on a slab in our DFT code, with a search for lower electronic states, 2 runs (84 to 89 atoms): 43 to 130 s each on 16 vCPUs (AMD EPYC, Intel Xeon).", "RPBE single point on a slab in our DFT code, with a search for lower electronic states, 2 runs (84 to 89 atoms): 25 to 29 s each on 16 vCPUs (AMD EPYC).", "searches for saddles and their ends with a learned potential, and not DFT (89 atoms): 19 s on one shared H100.", "rev-vdW-DF2 force constants of an adsorbate by finite differences in our DFT code (89 atoms): 798 s on 16 vCPUs (Intel Xeon)."]}